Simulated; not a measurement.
{"formula": "Rh5PdGa6", "space_group": "Immm", "property": "electric field gradients and quadrupole couplings", "method": {"name": "r²SCAN", "program": "dft", "known_error": "In our tests on 74 crystals, 83 quadrupole couplings of various elements lay typically 10% from the measured ones, and within 25% four times in five, though small ones can be far off."}, "notes": ["The gradients are for atoms at rest. Vzz is the tensor's principal value of largest size. A coupling is the size of eQVzz/h, for the isotope's tabulated quadrupole moment Q (Stone, IAEA, INDC(NDS)-0833, 2021). A site's number counts its element's sites in the structure's order."], "caution": "Some of these results are doubtful; see the notes after them.", "values": {"sites": {"Rh1": {"Vzz_1e21_V_per_m2": 1.16, "asymmetry": 0.13}, "Rh2": {"Vzz_1e21_V_per_m2": -2.11, "asymmetry": 0.14}, "Rh3": {"Vzz_1e21_V_per_m2": -0.38, "asymmetry": 0.69}, "Pd": {"Vzz_1e21_V_per_m2": null}, "Ga1": {"Vzz_1e21_V_per_m2": -2.07, "asymmetry": 0.25, "Vzz_axis": "along c", "isotope": "69Ga", "quadrupole_coupling_size_MHz": 8.57, "highest_NQR_line_MHz": 4.33}, "Ga2": {"Vzz_1e21_V_per_m2": 1.37, "asymmetry": 0.67, "Vzz_axis": "along its bonds to Pd and Rh", "isotope": "69Ga", "quadrupole_coupling_size_MHz": 5.65, "highest_NQR_line_MHz": 3.03}}}, "structure": {"cell": {"a": 4.298, "b": 5.925, "c": 12.918}, "sites": [["Rh", "2a", 0, 0, 0], ["Rh", "4i", 0, 0, 0.333], ["Rh", "4j", 0.5, 0, 0.164], ["Pd", "2d", 0.5, 0, 0.5], ["Ga", "4h", 0, 0.252, 0.5], ["Ga", "8l", 0, 0.2487, 0.1687]], "relaxed_in": "r²SCAN", "starting_structure": "a calculated one from the Alexandria database"}, "ground_state": {"method": "r²SCAN", "program": "dft", "energy_above_hull_meV_per_atom": 37, "magnetic_order": "none"}, "notes_on_the_results": {"notes": ["In 10²¹ V/m², Vzz comes out as +0.15 (asymmetry 0.78) at Pd. That isn't given as a value, since it changes much with the k-points.", "By Löwdin's projections, Ga1's p orbital along the axis of Vzz holds 0.74 electrons, and the two across it 0.72 each on average; Ga2's p orbital along the axis of Vzz holds 0.71 electrons, and the two across it 0.73 each on average. These counts move charge from anions to cations, so they compare only between sites with like neighbours, and to about 0.03 electron. In our tests an imbalance of under 0.2 electron followed the gradient poorly.", "At Rh1, Rh2 and Rh3, a coarser mesh of k-points may change the gradient by up to a quarter, or by 0.04 × 10²¹ V/m² where it is small."]}, "run_times": {"this_property": ["r²SCAN single point with electric field gradients (12 atoms, 1,125 k-points): 14 s on 16 vCPUs (AMD EPYC).", "r²SCAN single point with electric field gradients (12 atoms, 540 k-points): 28 s on 4 vCPUs (AMD EPYC).", "r²SCAN single point (12 atoms, 540 k-points): 35 s on 4 vCPUs (AMD EPYC).", "Together these used 7.9 vCPU-minutes."]}}